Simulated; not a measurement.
{"formula": "LaAlO3", "space_group": "R-3c", "property": "a dopant's or impurity's charge states, levels and formation energy", "of": {"defect": "interstitial Mg"}, "series": ["Guests between the atoms in LaAlO3 (R-3c)", "Mg between the atoms in different crystals"], "results": {"r²SCAN": {"method": {"name": "r²SCAN supercell at one k-point, searched from several starting structures in PBEsol, corrected for its size, and set against HSE06's band edges", "program": "VASP 6.6.1 for the supercells and the alignment of the band edges, and our DFT code for the host's permittivities, gap in HSE06 and competing phases, with our own scripts for the search, the relaxations and the size correction", "known_error": "As it's run here, against 10 measured levels of interstitials (all in Si or Ge), this method was 0.08 eV off on average, or 7% of the gap (18% at worst), where guessing mid-gap is 27% off. Any that it didn't find in the gap (2) count as at its edge. That passed our mark. The tests of the method as it's run here weren't blind: the calculation, and our rules for which values count, were refined after results on those cases had been seen, though nothing was fitted to them. Formation energies were checked only for 8 interstitial 3d metals in Si, and were 0.43 eV (16%) from measured ones on average, and mostly too low.", "formation_energies": "They are VASP's, all raised by 0.03 eV, which is our DFT code's difference from it on single points at a charge of +2, each with its own elements. That is because VASP's PAW files here are lighter."}, "values": {"host_band_gap_in_HSE06_eV": 5.32, "stable_charges": [2, 1], "further_charges_may_be_stable": true, "transition_levels": [{"charges": "+2/+1", "above_valence_band_eV": null, "below_conduction_band_eV": null}], "formation_energy_with_fermi_level_at_valence_band_top_eV": {"+2": -1.45, "+1": null}, "formation_energy_with_fermi_level_in_mid_gap_eV": 3.87, "growth_for_these_energies": {"favours_the_defect": "most", "chemical_potentials_from_elements_at_0_K_eV": {"Mg": -0.32}, "in_equilibrium_with": ["solid LaAl₂ from the Materials Project", "solid MgO from the Materials Project", "solid La₂O₃ from the Materials Project"]}, "unpaired_electrons": {"+2": 0, "+1": 1}}, "bader_charges": {"method": "Bader's partition of r²SCAN's density in our DFT code, on VASP's structures and spins, in units of e. They are usually much smaller than formal charges.", "by_the_cell's_charge": {"+2": {"guest": 1.7, "nearest_neighbours": [{"element": "O", "count": 4, "mean_charge": -1.63, "in_the_perfect_crystal": -1.58}]}}}, "second_code": {"method": "Our DFT code repeated the stable states in r²SCAN as single points on VASP's structures and spins, with its own PAW files and its own energies of the elements. It then searched each for a lower electronic state, with the spin free and the atoms held. The structures, the band edges, any change in a larger supercell and any hydrogen-like estimate are taken from the first calculation, so those aren't checked. For a localised carrier only the closed shell at its structure was repeated, since its energy is taken from that.", "formation_energy_from_the_elements_in_mid_gap": {"VASP_eV": 3.52, "dft_eV": 3.55, "difference_as_percent": 0.7}, "search_by_charge": {"+2": "It found no state more than 0.05 eV lower."}}}, "HSE06": {"method": {"name": "HSE06 supercell at one k-point, with the atoms relaxed from where r²SCAN left them after a search in PBEsol, and corrected for its size", "program": "Our DFT code, after the semilocal runs in VASP 6.6.1, with our own scripts for the search, the relaxations and the size correction", "known_error": "As it's run here, against 9 measured levels of interstitials (all in Si or Ge), this method was 0.13 eV off on average, or 12% of the gap (28% at worst), where guessing mid-gap is 26% off. Any that it didn't find in the gap (2) count as at its edge. That missed our pass mark, since it lacked over a fifth of the levels. It gave no value for 1 more. The tests of the method as it's run here weren't blind: the calculation, and our rules for which values count, were refined after results on those cases had been seen, though nothing was fitted to them."}, "values": {"host_band_gap_eV": 5.48, "stable_charges": null, "transition_levels": [{"charges": "+2/+1", "above_valence_band_eV": null, "below_conduction_band_eV": null}, {"charges": "+1/0", "above_valence_band_eV": null, "below_conduction_band_eV": null}]}}, "DD-RSH-CAM": {"method": {"name": "DD-RSH-CAM supercell at one k-point, with the atoms relaxed from where r²SCAN left them after a search in PBEsol, and corrected for its size", "program": "Our DFT code, after the semilocal runs in VASP 6.6.1, with our own scripts for the search, the relaxations and the size correction", "known_error": "As it's run here, against 9 measured levels of interstitials (all in Si or Ge), this method was 0.23 eV off on average, or 20% of the gap (54% at worst), and mostly too high, where guessing mid-gap is 26% off. Any that it didn't find in the gap (2) count as at its edge. That missed our pass mark, since it lacked over a fifth of the levels. It gave no value for 1 more. The tests of the method as it's run here weren't blind: the calculation, and our rules for which values count, were refined after results on those cases had been seen, though nothing was fitted to them."}, "values": {"host_band_gap_eV": 6.42, "stable_charges": null, "transition_levels": [{"charges": "+2/+1", "above_valence_band_eV": null, "below_conduction_band_eV": null}, {"charges": "+1/0", "above_valence_band_eV": null, "below_conduction_band_eV": null}]}}}, "formation_energy_from_the_elements_in_mid_gap": {"about": "The guest comes from its element at 0 K, and any atom that it replaces returns to its own, so no compound limits their chemical potentials. The Fermi level is in the middle of HSE06's gap, and each method has its own lowest charge there. The elements have r²SCAN's structures and magnetic orders in each method, but for weak moments and moves worth under 0.05 eV, and any change that r²SCAN found in a larger supercell is added in each. Unless it's noted otherwise, the r²SCAN and rev-vdW-DF2 values are VASP's, shifted by our DFT code's difference from it on single points in r²SCAN. The HSE06 value comes from the same code and supercells as its levels, with no dispersion forces. The rev-vdW-DF2 value comes from single points in VASP on r²SCAN's structures and spins, at each charge within 0.5 eV of the lowest in r²SCAN. HSE06's and rev-vdW-DF2's formation energies haven't been checked against measurements.", "r²SCAN": {"program": "VASP, shifted towards our DFT code", "charge": 2, "energy_eV": 3.55}, "HSE06": {"program": "our DFT code", "charge": 2, "energy_eV": 3.76, "by_charge_with_fermi_level_at_valence_band_top_eV": {"+2": -1.72}}, "rev-vdW-DF2": {"program": "VASP, shifted towards our DFT code", "charge": 2, "energy_eV": 3.78}, "agreement": {"on_the_sign": "they agree", "spread_eV": 0.23, "spread_as_percent_of_the_mean_size": 6}}, "explaining_quantities": {"about": "These are for the first supercell, and the charges that came out stable, except those whose energy is only an estimate. Each functional relaxes from the last one's structure, and stops once it's predicted to gain under 8 meV more (16 in r²SCAN, after its first step), so distances may be a few hundredths of an Å off its own minimum, or still the last one's. One k-point can split bonds that should be equal, by as much as 6% for a soft centre in a narrow gap, and so a splitting of that size doesn't show a real distortion. A guest's move off its site may be false too. Orbitals are Kohn–Sham ones at the supercell's one k-point, which misses the band edges, and count from that functional's own valence-band top with no correction for the cell's charge, so they aren't transition levels. The nearest atoms needn't all be bonded.", "host_band_edges_on_r²SCAN's_structure_with_the_mean_potentials_aligned": {"r²SCAN": {"valence_band_top_eV": 0.0, "conduction_band_bottom_eV": 4.39}, "HSE06": {"conduction_band_bottom_eV": 4.54}}, "host_static_permittivity_in_r²SCAN_principal_values": [26.1, 26.1, 29.2], "r²SCAN": {"moments_and_shares": "within VASP's atomic spheres", "by_charge": {"+2": {"nearest_atoms_Å": {"O": [1.89, 1.89, 1.9, 1.9]}, "largest_move_of_a_host_atom_Å": 0.6, "the_cell's_moment_μB": 0, "highest_filled_orbital": {"eV": -0.12, "percent_on_the_guest": 0}, "lowest_empty_orbital": {"eV": 4.29, "percent_on_the_guest": 5}}, "+1": {"is_settled": false, "nearest_atoms_Å": {"O": [1.91, 1.91, 1.93, 1.93]}, "percent_of_the_trapped_carrier_on_the_guest": 6}}}, "HSE06": {"moments_and_shares": "Hirshfeld's and Voronoi's, in our DFT code", "by_charge": {"+2": {"is_settled": false, "nearest_atoms_Å": {"O": [1.89, 1.89, 1.9, 1.9]}, "largest_move_of_a_host_atom_Å": 0.61, "the_cell's_moment_μB": 0, "highest_filled_orbital": {"eV": -0.12, "percent_on_the_guest": 0}, "lowest_empty_orbital": {"eV": 5.3, "percent_on_the_guest": 7}}, "+1": {"is_settled": false, "nearest_atoms_Å": {"O": [1.91, 1.92, 1.93, 1.93]}, "largest_move_of_a_host_atom_Å": 0.79, "the_cell's_moment_μB": 1, "moment_on_the_guest_μB": 0.09, "highest_filled_orbital": {"eV": 4.31}, "lowest_empty_orbital": {"eV": 5.5, "percent_on_the_guest": 5}}, "0": {"is_settled": false, "nearest_atoms_Å": {"O": [1.94, 1.94, 1.94, 1.94]}, "largest_move_of_a_host_atom_Å": 0.68, "the_cell's_moment_μB": 2, "moment_on_the_guest_μB": 0.15, "highest_filled_orbital": {"eV": 4.54, "percent_on_the_guest": 12}, "lowest_empty_orbital": {"eV": 5.68, "percent_on_the_guest": 4}}}}, "DD-RSH-CAM": {"moments_and_shares": "Hirshfeld's and Voronoi's, in our DFT code", "by_charge": {"+2": {"is_settled": false, "nearest_atoms_Å": {"O": [1.88, 1.88, 1.89, 1.89]}, "largest_move_of_a_host_atom_Å": 0.61, "the_cell's_moment_μB": 0, "highest_filled_orbital": {"eV": -0.11, "percent_on_the_guest": 0}, "lowest_empty_orbital": {"eV": 6.31, "percent_on_the_guest": 7}}, "+1": {"is_settled": false, "nearest_atoms_Å": {"O": [1.91, 1.91, 1.92, 1.92]}, "largest_move_of_a_host_atom_Å": 0.79, "the_cell's_moment_μB": 1, "moment_on_the_guest_μB": 0.09, "highest_filled_orbital": {"eV": 4.64}, "lowest_empty_orbital": {"eV": 6.5, "percent_on_the_guest": 5}}, "0": {"is_settled": false, "nearest_atoms_Å": {"O": [1.93, 1.93, 1.93, 1.94]}, "largest_move_of_a_host_atom_Å": 0.69, "the_cell's_moment_μB": 2, "moment_on_the_guest_μB": 0.16, "highest_filled_orbital": {"eV": 4.9}, "lowest_empty_orbital": {"eV": 6.71, "percent_on_the_guest": 4}}}}}, "structure": {"host": {"relaxed_in": "r²SCAN", "relaxed_by": "our DFT code", "cell": {"a": 5.369, "c": 13.111}, "sites": [["La", "6a", 0, 0, 0.25], ["Al", "6b", 0, 0, 0], ["O", "18e", 0.47, 0, 0.25]], "starting_structure": "a measured one from the Crystallography Open Database"}, "defect_in_r²SCAN": {"supercell_vectors_Å": [[-5.369, 3.1, 8.74], [-5.369, -3.1, -8.74], [0.0, -6.199, 8.74]], "the_16_nearest_atoms_from_the_guest_by_charge_Å": {"+2": [["O", 0.12, -1.62, -0.96], ["O", 1.47, 0.7, -0.96], ["O", -0.09, 1.59, 1.04], ["O", -1.43, -0.71, 1.03], ["La", -1.77, 1.02, -1.39], ["La", 1.73, -1.0, 1.48], ["Al", 1.37, -0.79, -2.17], ["Al", 1.36, 2.35, 0.04], ["Al", -1.36, -2.35, 0.04], ["Al", -1.36, 0.78, 2.23], ["O", -0.13, 0.09, -3.04], ["O", 0.12, -0.08, 3.16], ["O", 0.03, 3.01, -1.21], ["O", -2.6, -1.55, -1.21], ["O", -0.05, -3.04, 1.3], ["O", 2.61, 1.58, 1.3]], "+1, not settled": [["O", -1.61, -0.63, 0.82], ["O", -0.24, 1.7, 0.83], ["O", -0.07, -1.5, -1.21], ["O", 1.28, 0.81, -1.2], ["La", 1.8, -1.04, 1.36], ["La", -1.76, 1.02, -1.56], ["Al", -1.48, 0.86, 2.05], ["Al", -1.45, -2.28, -0.17], ["Al", 1.25, 2.41, -0.17], ["Al", 1.25, -0.72, -2.34], ["O", 0.03, -0.03, 2.92], ["O", -0.11, -2.93, 1.08], ["O", 2.51, 1.59, 1.07], ["O", 2.65, -1.54, -1.3], ["O", -0.2, 0.13, -3.33], ["O", -0.03, 3.13, -1.42]]}}}, "notes": {"on all the methods": ["Charges from +2 to −2 were calculated, in a supercell of 80 atoms whose images lie 10.7 Å apart. There, at one mean-value k-point, away from Γ, VASP relaxed 44 defect structures with PBEsol, and then, with r²SCAN, the best at each charge that the defect held. A relaxation stops, often at its first step in the second functional, once it is predicted to gain under 4 meV more in the first or 8 meV in the second (16 after its first step), and that gain is counted. One that runs out of steps may have up to 50 meV left. The size correction (after Kumagai and Oba) uses a static permittivity of 26 to 29 by axis. Of the structures in PBEsol, 28 began from random places, at charges of +2, +1 and 0, and one of these came to no usable end. Where PBEsol left other forms near the best there, the lowest few were relaxed in r²SCAN too. That stage found no clearly lower state that is counted.", "With r²SCAN, VASP also ran the states that are stable or nearly so in a larger supercell, of 200 atoms whose images lie 14.2 Å apart, but not every run there finished and came to rest. So they all keep the first cell's energies.", "Much of the conduction-band bottom lies on La, whose 4f levels r²SCAN misplaces, so the defect's levels are less sure than usual.", "Only its likeliest places and some random ones were calculated, so a lower one may have been missed.", "A guest that takes a host atom's site, and leaves that atom between the others, can count as this defect too, but the search often misses such forms. The values aren't compared with those of the two as separate defects, which may cost less.", "Only the nearest neighbours are listed, so longer bonds may be left out.", "Every value leaves out spin–orbit coupling, which in r²SCAN hardly changes the host's gap.", "The host was relaxed with its symmetry kept. On a coarser k-mesh that both codes took, VASP's gap with the supercell's PAW files differs from our DFT code's in HSE06 by +0.005 eV (+0.1%), and in DD-RSH-CAM by +0.012 eV (+0.2%).", "DD-RSH-CAM's share of exact exchange comes from the electronic permittivity in r²SCAN, and wasn't made self-consistent. Fitted to the screening in the random-phase approximation on r²SCAN's bands, its inverse range is 1.53 Å⁻¹.", "The search can still miss a lower structure. In 91 settled defects of a random sample, twelve further random starting structures at each charge that they held lowered the least energy at some Fermi level by over 0.1 eV in 11, in r²SCAN's first supercell. The median of those falls was 0.4 eV (17% of the gap), and the largest 1.9 eV. Counting unstable charges too, 27 of 424 states fell by over 0.1 eV. This record's values include no such further random structures.", "To scale any error here, 0.1 eV is 1.9% of this crystal's gap in HSE06. The tests and other runs of ours that the methods' notes cite mostly used earlier builds of the programs."], "on r²SCAN": ["Aligned by the mean electrostatic potential, HSE06's valence-band top lies 0.78 eV below r²SCAN's, and its conduction-band bottom 0.14 eV above r²SCAN's, whose gap is 4.39 eV with the supercell's settings. Unless it is said below, a deep level stays put while those edges move, so its depth changes by that edge's shift.", "It isn't known whether the defect can turn negative.", "At a charge of +2, it has 4 O at 1.90 Å. At a charge of +1 the defect has the localised electron. It is shared by two La, which close from 3.36 to 3.12 Å and hold 44% and 30% of its orbital.", "From its element at 0 K, whatever else that would form, it costs 0.32 eV less.", "The following capture's numbers are only for information, and aren't settled, since the energy of one of its two charges isn't. At a charge of +1 the defect can capture a hole from the valence-band top, which frees 4.21 eV. The atoms then move, by 3.8 amu^½ Å in mass-weighted distance, and give 0.78 eV to phonons, so the emission peaks at 3.43 eV. Of that relaxation, 0.31 eV is the correction for the cell's size, mostly for the ions' polarisation beyond it. The motion and its forces are only those within the cell. By the forces that set off that motion, the phonons' mean energy is 54 meV, and so the Huang–Rhys factor is 14. That makes the band 0.48 eV wide at half its height in the cold, and 0.55 eV at 300 K. The two states' parabolas cross 3.8 eV up, which is the classical barrier to capture without light. Any error in HSE06's gap passes into these energies.", "These further numbers aren't settled. By r²SCAN's own states, at +2, +1, 0 and −2, without the trapped one, (+1/0) lies 0.34 eV below the conduction-band bottom.", "At a charge of +1 the electron settles on La, whose empty 4f levels r²SCAN puts too low, so that charge's energy and levels aren't settled. Whether a charge more negative than +1 is stable isn't known, since that turns on an energy that this method can't give.", "These numbers aren't settled, and are only for information. With the Fermi level at the valence-band top, the formation energy came out at 2.75 eV at a charge of +1 and 8.06 eV or less at 0. A bound isn't a run's energy, but that of the next charge with a weakly bound carrier added. A localised carrier's energy is from an orbital of the distorted cell without it, and moves with its band edge from r²SCAN to HSE06. Counted from the valence-band top, the runs put the level (+2/+1) at 4.21 eV.", "O₂ is taken as no richer than at 1000 K and 1 bar, and all else is at 0 K. With the Fermi level less than 0.73 eV above the valence-band top its energy is below zero, so it would form until it had pushed the Fermi level back.", "HSE06 often makes so wide a gap too narrow, by a few tenths of an eV or, in the widest, by over 2 eV, so levels may lie further from one edge or both than is given, and one just inside the true gap may be missed. The edges' error also passes into the formation energies of charged states, and of those with a shallow or localised carrier.", "The chemical potentials rest on energies at 0 K in r²SCAN, by our DFT code, of the elements, the host and any competing phases, each relaxed within its symmetry and searched for lower magnetic states in small cells. Those phases were picked from lists of known and predicted crystals by earlier calculations and learned potentials' estimates, so one may have been missed. Unmeasured cells that seem to be only the host with a little of the guest weren't counted."], "on HSE06": ["Our DFT code then relaxed the perfect cell and five of the defect's structures in HSE06, on the same lattice. The perfect cell's atoms moved by up to 0.03 Å, which gained 0.03 eV, and the defect's structures were given the same moves beforehand. The valence-band top and the gap of 5.48 eV are HSE06's by our DFT code for the crystal's own cell, whose atoms were relaxed likewise, but on a k-mesh and with its symmetry kept. That widened the gap by 0.16 eV.", "The study in r²SCAN has these doubts. At a charge of +1 the electron settles on La, whose empty 4f levels r²SCAN puts too low, so that charge's energy and levels aren't settled. Whether a charge more negative than +1 is stable isn't known, since that turns on an energy that this method can't give. The hybrid started only from its structures, so a level beside a charge of +1 isn't settled here either.", "A carrier that is widely spread in r²SCAN isn't shown to be localised in the hybrid. Such an electron's level is less sure.", "At each structure's end our DFT code searched for a lower electronic state, with the net spin free. The atoms were held in that search, so it can miss a state that is lower only once they have moved. For the states that count it found none more than 0.03 eV lower.", "As the Fermi level rises through the gap, the defect's charge seems to go from +2 to +1, then 0. (+2/+1) isn't settled, and came out 4.68 eV above the valence-band top and 0.80 eV below the conduction-band bottom. (+1/0) isn't settled, and came out 5.04 eV above the valence-band top and 0.44 eV below the conduction-band bottom. No negative state was found to be stable in the gap.", "Counting from the valence-band top, the study from r²SCAN's energies, in HSE06's gap of 5.32 eV on r²SCAN's structure, has (+2/+1) at 4.21 eV; (+1/0) not settled. That study's energy at a charge of +1 isn't plain r²SCAN's, whose self-interaction tends to spread a carrier. The trapped electron's energy is taken from its orbital, as calculated in the same structure without that carrier. Not all of that study's levels are settled.", "At a charge of +2, it has 4 O at 1.90 Å. At a charge of +1, with one unpaired electron and 59% of the atoms' spin on two La, it has 4 O at 1.92 Å, and one La atom has moved 0.8 Å away from it. At a charge of 0, with two unpaired electrons and 60% of the atoms' spin on four La, it has 4 O at 1.94 Å.", "The defect's own relaxation in HSE06 gained 0.04 eV at +2, 0.05 eV at +1 and 0.02 eV at 0. With self-interaction taken out, the study in r²SCAN traps an electron 1.11 eV from the conduction-band bottom, at a charge of +1. Methods can differ by half an eV or more on such a carrier, even on one structure.", "The following capture's numbers are only for information, and aren't settled, since its level isn't. At a charge of +1 the defect can capture a hole from the valence-band top, which frees 4.68 eV. The atoms then move, by 2.7 amu^½ Å in mass-weighted distance, and give 0.75 eV to phonons, so the emission peaks at 3.93 eV. Of that relaxation, 0.30 eV is the correction for the cell's size, mostly for the ions' polarisation beyond it. The motion and its forces are only those within the cell. By the forces that set off that motion, the phonons' mean energy is 58 meV, and so the Huang–Rhys factor is 13. That makes the band 0.49 eV wide at half its height in the cold, and 0.55 eV at 300 K. The two states' parabolas cross 5.1 eV up, which is the classical barrier to capture without light. Any error in HSE06's gap passes into these energies.", "These further numbers aren't settled. A state at a charge of −2 isn't counted, since a carrier is held only weakly or loosely, and a distortion that wasn't calculated might trap it. If it is counted, then by HSE06's own states, at +2, +1, 0 and −2, the uncounted state at a charge of −2 misses being stable by 0.39 eV. The energy of so spread an electron depends on the cell. At its one k-point, the perfect crystal's lowest empty level lies 0.41 eV above the conduction-band bottom, and the electron gains up to 0.15 eV by exchange with itself.", "HSE06 often makes so wide a gap too narrow, by a few tenths of an eV or, in the widest, by over 2 eV, so levels may lie further from one edge or both than is given, and one just inside the true gap may be missed."], "on DD-RSH-CAM": ["Our DFT code then relaxed the perfect cell and five of the defect's structures in DD-RSH-CAM, on the same lattice. The perfect cell's atoms moved by up to 0.02 Å, which gained 0.02 eV, and the defect's structures were given the same moves beforehand. The valence-band top and the gap of 6.42 eV are DD-RSH-CAM's by our DFT code for the crystal's own cell, whose atoms were relaxed likewise, but on a k-mesh and with its symmetry kept. That widened the gap by 0.10 eV. DD-RSH-CAM's share of exact exchange falls from 100% at short range to 23% at long range, which is the inverse of the crystal's electronic permittivity, and is half way between at 0.3 Å.", "The study in r²SCAN has these doubts. At a charge of +1 the electron settles on La, whose empty 4f levels r²SCAN puts too low, so that charge's energy and levels aren't settled. Whether a charge more negative than +1 is stable isn't known, since that turns on an energy that this method can't give. The hybrid started only from its structures, so a level beside a charge of +1 isn't settled here either.", "At each structure's end our DFT code searched for a lower electronic state, with the net spin free. The atoms were held in that search, so it can miss a state that is lower only once they have moved. For the states that count it found none more than 0.03 eV lower.", "As the Fermi level rises through the gap, the defect's charge seems to go from +2 to +1, then 0. (+2/+1) isn't settled, and came out 5.38 eV above the valence-band top and 1.03 eV below the conduction-band bottom. (+1/0) isn't settled, and came out 5.75 eV above the valence-band top and 0.67 eV below the conduction-band bottom. No negative state was found to be stable in the gap.", "Counting from the valence-band top, the study from r²SCAN's energies, in HSE06's gap of 5.3 eV, has (+2/+1) at 4.21 eV; (+1/0) not settled. That puts (+2/+1) 1.11 eV below HSE06's conduction-band bottom. That study's energy at a charge of +1 isn't plain r²SCAN's, whose self-interaction tends to spread a carrier. The trapped electron's energy is taken from its orbital, as calculated in the same structure without that carrier. Not all of that study's levels are settled.", "At a charge of +2, it has 4 O at 1.89 Å. At a charge of +1, with one unpaired electron and 59% of the atoms' spin on two La, it has 4 O at 1.92 Å, and one La atom has moved 0.8 Å away from it. At a charge of 0, with two unpaired electrons and 60% of the atoms' spin on four La, it has 4 O at 1.93 Å.", "The defect's own relaxation in DD-RSH-CAM gained 0.03 eV at +2, 0.03 eV at +1 and 0.02 eV at 0. With self-interaction taken out, the study in r²SCAN traps an electron 1.11 eV from the conduction-band bottom, at a charge of +1. Methods can differ by half an eV or more on such a carrier, even on one structure.", "The following capture's numbers are only for information, and aren't settled, since its level isn't. At a charge of +1 the defect can capture a hole from the valence-band top, which frees 5.38 eV. The atoms then move, by 2.6 amu^½ Å in mass-weighted distance, and give 0.80 eV to phonons, so the emission peaks at 4.58 eV. Of that relaxation, 0.30 eV is the correction for the cell's size, mostly for the ions' polarisation beyond it. The motion and its forces are only those within the cell. By the forces that set off that motion, the phonons' mean energy is 60 meV, and so the Huang–Rhys factor is 13. That makes the band 0.52 eV wide at half its height in the cold, and 0.57 eV at 300 K. The two states' parabolas cross 6.5 eV up, which is the classical barrier to capture without light. Any error in DD-RSH-CAM's gap passes into these energies.", "These further numbers aren't settled. A state at a charge of −2 isn't counted, since a carrier is held only weakly or loosely, and a distortion that wasn't calculated might trap it. If it is counted, then by DD-RSH-CAM's own states, at +2, +1, 0 and −2, (0/−2) lies 0.00 eV below the conduction-band bottom. The energy of so spread an electron depends on the cell. At its one k-point, the perfect crystal's lowest empty level lies 0.48 eV above the conduction-band bottom, and the electron gains up to 0.42 eV by exchange with itself.", "In our tests on oxides of Zn, Cd or main-group metals, DD-RSH-CAM's gap was usually wider than the measured one, in nine of them by 0.7 eV on average. So this gap may be too wide, and levels may lie nearer one edge or both than is given."]}, "run_times": ["HSE06 single point, with a search for lower states, in our DFT code, 2 runs (80 to 81 atoms): 220 to 240 s each on 8 vCPUs (AMD EPYC, Intel Xeon).", "HSE06 relaxation, with a search for lower states, in our DFT code, 6 runs (80 to 81 atoms): 300 to 1,048 s each on 8 vCPUs (AMD EPYC).", "HSE06 band edges of the host in our DFT code (10 atoms): 9 s on 16 vCPUs (AMD EPYC).", "HSE06 relaxation of the host's own cell in our DFT code (10 atoms): 35 s on 8 vCPUs (Intel Xeon).", "HSE06 band edges of the host in our DFT code (10 atoms): 36 s on 8 vCPUs (Intel Xeon).", "DD-RSH-CAM single point, with a search for lower states, in our DFT code, 2 runs (80 to 81 atoms): 135 to 349 s each on 8 vCPUs (AMD EPYC).", "DD-RSH-CAM relaxation, with a search for lower states, in our DFT code, 6 runs (80 to 81 atoms): 354 to 2,016 s each on 8 vCPUs (AMD EPYC).", "DD-RSH-CAM band edges of the host in our DFT code (10 atoms): 19 s on 16 vCPUs (AMD EPYC).", "DD-RSH-CAM relaxation of the host's own cell in our DFT code (10 atoms): 54 s on 8 vCPUs (Intel Xeon).", "DD-RSH-CAM band edges of the host in our DFT code (10 atoms): 38 s on 8 vCPUs (AMD EPYC).", "HSE06 single point of a reference in our DFT code (2 atoms): 24 s on 8 vCPUs (AMD EPYC).", "r²SCAN single point, with a search for lower states, in our DFT code, 3 runs (80 to 81 atoms): 42 to 97 s each on 8 vCPUs (AMD EPYC, Intel Xeon).", "r²SCAN single point of a reference in our DFT code (2 atoms): 4 s on 8 vCPUs (AMD EPYC)."]}